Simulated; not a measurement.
{"formula": "YNbO4", "space_group": "I4_1/a", "property": "surface energy and band edges", "of": {"face": "(0 0 1)", "termination": "2 O, with YNb at 0.98 Å beneath it as cut"}, "method": {"name": "r²SCAN on a slab, with HSE06 for the band edges that are marked so", "program": "dft", "known_error": "In our tests on ten faces, ionisation energies were on average 0.4 eV off in HSE06 and 0.8 in r²SCAN, and up to 1.1 and 1.7 too low (MgO), and seven faces' affinities 0.3 and 0.4 eV off on average, and up to 0.9 and 1.2; the surface energy is untested."}, "notes": ["The band edges are the crystal's own, and leave out the face's states in the gap.", "The cut breaks 14.8 Y–O (2.37 Å) bonds per nm², for the two new faces together.", "The slab is bare and stoichiometric. A learned potential (PET-OMat) chose its cut and starting positions, from which r²SCAN relaxed it, with its middle held. A reconstruction may have been missed.", "The remaining notes are on the crystal's structure and ground state.", "A measured crystal that otherwise matches it is reported with a distortion to a lower symmetry, which the calculated one lacks.", "In a wide-gap oxide of Ti, V, Nb, Ta, Mo or W, the gap in r²SCAN is typically 0 to 15% below the measured edge of absorption, by our tests."], "structure": {"origin_choice": 2, "cell": {"a": 5.198, "c": 10.983}, "sites": [["Y", "4a", 0, 0.25, 0.125], ["Nb", "4b", 0, 0.25, 0.625], ["O", "16f", 0.1774, 0, 0.2853]], "relaxed_in": "r²SCAN", "starting_structure": "a calculated one from the Materials Project", "slab": {"atoms": 36, "thickness_A": 16.5, "surface_cell": {"a": 5.2, "b": 5.2, "gamma": 90.0}}}, "values": {"surface_energy_J_per_m2": 1.0, "ionisation_energy_eV": 7.72, "electron_affinity_eV": 3.36, "ionisation_energy_hse06_eV": 8.47, "electron_affinity_hse06_eV": 3.01, "gap_at_face_eV": 4.19, "filled_surface_states_above_valence_top_eV": 0.17, "tensile_surface_stress_averaged_over_directions_N_per_m": 1.6, "outer_atoms_move_out_from_slab_middle_A": {"O": -0.07}}, "ground_state": {"method": "r²SCAN", "program": "dft", "energy_above_hull_meV_per_atom": 0, "magnetic_order": "none"}, "run_times": {"this_property": ["The learned potential PET-OMat, first guess at the structure, which DFT may not use (12 atoms): 12 s on 4 vCPUs (AMD EPYC).", "The learned potential PET-OMat, screening and relaxations of candidate slabs, 3 runs (at most 128 atoms): from 79 s (1 face) to 7.8 min (13 faces) on 16 vCPUs (AMD EPYC), summing to 12 min.", "r²SCAN relaxation in a fixed cell, 6 runs (cell with vacuum): from 13 s (24 atoms, 16 k-points, 5 steps) to 37 s (72 atoms, 9 k-points, 7 steps) on 16 vCPUs (AMD EPYC), summing to 2.3 min.", "r²SCAN single point, 6 runs: from 9 s (12 atoms, 80 k-points) to 20 s (24 atoms, 16 k-points, cell with vacuum) on 4 vCPUs (AMD EPYC), summing to 70 s.", "r²SCAN single point, 6 runs (cell with vacuum): from 11 s (36 atoms, 16 k-points) to 24 s (72 atoms, 12 k-points) on 16 vCPUs (AMD EPYC), summing to 93 s.", "r²SCAN single point with band energies, 3 runs (cell with vacuum): from 25 s (36 atoms, 16 k-points, bands at 38 k-points) to 53 s (72 atoms, 12 k-points, bands at 20 k-points) on 16 vCPUs (AMD EPYC), summing to 1.9 min.", "r²SCAN single point with band energies, 2 runs (12 atoms, bands at 1 k-point): 6 s (32 k-points) and 6 s (4×4×4 k-mesh) on 4 vCPUs (Intel Xeon).", "HSE06 single point with band energies (12 atoms, 32 k-points, bands at 3 k-points): 10 s on 16 vCPUs (AMD EPYC).", "HSE06 single point, 3 runs (cell with vacuum): from 1.9 min (24 atoms, 9 k-points) to 7.1 min (48 atoms, 4 k-points) on 16 vCPUs (AMD EPYC), summing to 14 min.", "Together these used 8.5 vCPU-hours.", "These runs were for 3 cuts of its faces together."]}}